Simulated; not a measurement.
{"formula": "FeNiIr4Ga2", "space_group": "P4/mmm", "property": "relaxed structure and formation energy", "method": {"name": "r²SCAN", "program": "our DFT code", "known_error": "On magnetic metals in our tests, it missed measured formation enthalpies by 0.08 eV per atom and volumes by 2% on average. Its competing phases and elements may have used any of our builds. Put on one zero, their energies agreed within 0.13 meV per atom in nine of ten, but about one magnetic run in fifty ended in another state."}, "notes": ["A learned potential took the relaxation's first steps, and DFT finished it. No distortion of lower symmetry was looked for, except any that an order of spins or orbitals brings, so the crystal may be unstable against one.", "The values with spin–orbit coupling rest on a further run, with no atom moved and the spins started along c. All the others leave it out. In our tests on six compounds, our DFT code and VASP differed by 0.01 eV per atom on average in the coupling's effect on the formation energy.", "The hull is built from a list of measured and predicted phases of these elements, in the same method. Most of those were relaxed by a learned potential and then loosely by DFT, which in a few left the potential's cell as it was.", "In our tests the cohesive energies of 22 transition metals missed by 0.4 eV per atom on average, and a compound carries its elements' errors in proportion.", "The states at the Fermi level are averaged over about 0.1 eV.", "A label such as Ga1 counts that element's sites, in the structure's order.", "Our list of phases has no other structure of this formula, so none was compared.", "r²SCAN puts the magnetic metals Cr, Fe and Co too low in energy beside many of their compounds, so one that has been made can seem unstable, most of all where that element is among its competing phases. In our tests, the formation energies of CoSb, Co₂P, Zr₂Co, HfCo₂, FeGe, FeSi and Cr₃Si lay about 0.1 to 0.2 eV per atom above measured ones, but those of Pt's alloys with Cr or Fe (CrPt₃, FePt, FePt₃ and Fe₃Pt) lay about as far below.", "r²SCAN can give a metal moments that are too large, or that the real one lacks, and can choose the wrong order."], "structure": {"cell": {"a": 4.241, "c": 5.978}, "sites": [["Fe", "1a", 0, 0, 0], ["Ni", "1d", 0.5, 0.5, 0.5], ["Ir", "4i", 0, 0.5, 0.251], ["Ga", "1b", 0, 0, 0.5], ["Ga", "1c", 0.5, 0.5, 0]], "relaxed_in": "r²SCAN", "before_relaxation": {"source": "a calculated one from the Open Quantum Materials Database", "space_group": "P4/mmm", "cell": {"a": 4.267, "c": 6.029}, "sites": [["Fe", "1a", 0, 0, 0], ["Ni", "1d", 0.5, 0.5, 0.5], ["Ir", "4i", 0, 0.5, 0.2502], ["Ga", "1b", 0, 0, 0.5], ["Ga", "1c", 0.5, 0.5, 0]]}}, "values": {"formation_energy_eV_per_atom": -0.29, "energy_above_hull_meV_per_atom": 8, "cohesive_energy_eV_per_atom": 5.73, "band_gap_eV": 0.0, "states_at_fermi_level_per_eV_per_atom": 0.63, "unenhanced_sommerfeld_coefficient_mJ_per_K2_per_mol_of_atoms": 1.48, "density_g_per_cm3": 15.8, "volume_Å3_per_atom": 13.44, "magnetic_order": "ferromagnetic", "kind_of_order_is_decided_in_this_method": true, "net_moment_μB_per_formula_unit": 6.45, "formation_energy_with_spin_orbit_eV_per_atom": -0.271, "band_gap_with_spin_orbit_eV": 0.0, "states_at_fermi_level_with_spin_orbit_per_eV_per_atom": 0.6, "dimensions_of_bonding": 3, "is_polar": false, "nearest_neighbours_Å": {"Ir–Ga": 2.59, "Ni–Ir": 2.59, "Fe–Ir": 2.6}, "neighbours": {"Fe": "8 Ir at 2.60 Å and 6 Ga (2 at 2.99 and 4 at 3.00 Å)", "Ni": "8 Ir at 2.59 Å and 6 Ga (2 at 2.99 and 4 at 3.00 Å)", "Ir": "2 Ni at 2.59 Å, 4 Ga (2 at 2.59 and 2 at 2.60 Å), 2 Fe at 2.60 Å and 6 Ir (1 at 2.98 and 5 at 3.00 Å)", "Ga1": "8 Ir at 2.59 Å, 2 Fe at 2.99 Å and 4 Ni at 3.00 Å", "Ga2": "8 Ir at 2.60 Å, 2 Ni at 2.99 Å and 4 Fe at 3.00 Å"}, "lowest_mixture_of_other_formulas": [{"formula": "Ir2FeGa", "space_group": "Fm-3m", "share_of_atoms": 0.409, "formation_energy_eV_per_atom": -0.35, "structure_is_from": "the Materials Project"}, {"formula": "NiIr6Ga5", "space_group": "Immm", "share_of_atoms": 0.273, "formation_energy_eV_per_atom": -0.382, "structure_is_from": "Alexandria"}, {"formula": "FeIr7", "space_group": "Fm-3m", "share_of_atoms": 0.182, "formation_energy_eV_per_atom": -0.071, "structure_is_from": "Alexandria"}, {"formula": "Ni3Ga", "space_group": "Pm-3m", "share_of_atoms": 0.136, "formation_energy_eV_per_atom": -0.278, "structure_is_from": "the Materials Project"}], "energy_above_that_mixture_meV_per_atom": 8}, "notes_on_the_results": {"notes": ["The formation energy is relative to ferromagnetic bcc Fe, ferromagnetic fcc Ni, fcc Ir and α-Ga."]}, "run_times": {"relaxation_and_ground_state": ["The learned potential PET-OMat, first guess at the structure, which DFT may not use (8 atoms): 8 s on 4 vCPUs (AMD EPYC).", "Our DFT code, r²SCAN single point, 10 runs: from 9 s (8 atoms, 294 k-points, light settings) to 36 s (8 atoms, 810 k-points, spin-polarised) on 4 vCPUs (AMD EPYC), summing to 3.1 min.", "Our DFT code, r²SCAN single point, 4 runs (spin-polarised): from 16 s (16 atoms, 150 k-points, light settings) to 36 s (32 atoms, 72 k-points, light settings) on 16 vCPUs (AMD EPYC), summing to 95 s.", "Our DFT code, r²SCAN relaxation, 2 runs (spin-polarised): 11 s (8 atoms, 360 k-points, 4 steps) and 23 s (16 atoms, 196 k-points, 5 steps) on 16 vCPUs (AMD EPYC).", "Our DFT code, r²SCAN single point with band energies (8 atoms, 810 k-points, bands at 207 k-points, spin-polarised): 13 s on 16 vCPUs (AMD EPYC).", "Our DFT code, r²SCAN single point with density of states (8 atoms, 245 k-points, 1,960-point k-mesh for the density of states, spin-polarised): 10 s on 16 vCPUs (AMD EPYC).", "Our DFT code, r²SCAN+SOC single point with density of states (8 atoms, 245 k-points, 1,960-point k-mesh for the density of states): 30 s on 16 vCPUs (Intel Xeon).", "Together these used 62 vCPU-minutes."]}}